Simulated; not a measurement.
{"formula": "RbH2PO3Se", "space_group": "Cm", "property": "effective masses", "method": {"name": "r²SCAN without spin–orbit coupling or phonons, as the bare bands' conductivity masses, averaged over each edge's carriers at 300 K", "program": "The DFT code and BoltzTraP2 26.3.1", "known_error": "We have no test on bands as narrow as its holes', whose masses depend strongly on the functional, and whose real carriers often hop as small polarons, while in our tests the electrons' masses of 12 semiconductors were 8% off HSE06's."}, "notes": ["A carrier's mass is the harmonic mean over directions.", "The distance to the next band is the least at one k-point, among the states within 0.1 eV of the edge.", "Coordinates of k are in the reciprocal axes of the conventional cell.", "The remaining notes are on the crystal's structure and ground state.", "The gap in r²SCAN is typically 20 to 30% too narrow, by our tests."], "structure": {"cell": {"a": 6.659, "b": 6.497, "c": 6.216, "beta": 107.3}, "sites": [["Rb", "2a", 0, 0, 0], ["H", "4b", 0.1661, 0.1997, 0.5883], ["P", "2a", 0.4943, 0, 0.5156], ["O", "2a", 0.2645, 0, 0.5116], ["O", "4b", 0.1048, 0.3097, 0.665], ["Se", "2a", 0.55, 0, 0.1955]], "relaxed_in": "r²SCAN", "starting_structure": "a calculated one from the Alexandria database"}, "values": {"electron_mass_mₑ": 0.44, "electron_masses_by_direction_mₑ": {"at 13° from c": 0.35, "across that direction": 0.51}, "electron_density_of_states_mass_mₑ": 0.44, "effective_density_of_conduction_states_at_300_K_per_cm3": 7.3e+18, "conduction_bottom_at": "Γ", "distance_to_the_next_conduction_band_eV": 1.43, "hole_mass_mₑ": 4.6, "hole_masses_by_direction_mₑ": {"at 7° from a": 3.2, "along b": 3.7, "at 7° from the normal to the ab plane": 14}, "hole_density_of_states_mass_mₑ": 7.9, "effective_density_of_valence_states_at_300_K_per_cm3": 5.5e+20, "valence_top_at": "zone-boundary point k = (0, 0, 0.5)", "distance_to_the_next_valence_band_eV": 0.0}, "ground_state": {"method": "r²SCAN", "program": "dft", "energy_above_hull_meV_per_atom": 0, "magnetic_order": "none"}, "run_times": {"this_property": ["r²SCAN single point with band energies (8 atoms, 75 k-points, bands at 117 k-points): 20 s on 4 vCPUs (Intel Xeon).", "r²SCAN single point with band energies, 4 runs (8 atoms, 75 k-points): from 5 s to 14 s (both of those: bands at 320 k-points) on 16 vCPUs, summing to 39 s.", "BoltzTraP2, band interpolation and Boltzmann transport (8 atoms, 3 bands, 636 irreducible k-points): 9 s on 4 vCPUs (AMD EPYC).", "Together these used 12 vCPU-minutes."]}}